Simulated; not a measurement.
{"formula": "Y2FeRuO7", "space_group": "Imma", "property": "magnetic moments under pressure", "method": {"name": "r²SCAN+U (U = 2.5 eV on Fe), from cells of slightly less and more volume with the shape and atoms relaxed, at 0 K", "program": "dft", "known_error": "In our tests of r²SCAN on three strongly magnetic metals, the net moment's fall with pressure was within 12% of the measured one in two of them, but three times too small in YFe₂, and in 29 crystals whose d ln m/d ln V was 1 or more, another meta-GGA found no magnetic order in half, and typically differed by a factor of two in the rest."}, "notes": ["The remaining notes are on the crystal's structure and ground state.", "r²SCAN+U can choose the wrong magnetic order, or give one to a crystal that really has none."], "caution": "The crystal's structure or ground state is in some doubt; see the notes after the results.", "structure": {"cell": {"a": 7.118, "b": 7.208, "c": 10.143}, "sites": [["Y", "4a", 0, 0, 0], ["Y", "4c", 0.25, 0.25, 0.25], ["Fe", "4d", 0.25, 0.25, 0.75], ["Ru", "4b", 0, 0, 0.5], ["O", "4e", 0, 0.25, 0.1264], ["O", "4e", 0, 0.25, 0.4199], ["O", "4e", 0, 0.25, 0.84], ["O", "16j", 0.2019, 0.0368, 0.625]], "relaxed_in": "r²SCAN+U (U = 2.5 eV on Fe)", "starting_structure": "a guess, made by putting other elements into another crystal's structure, and relaxing or resizing it with learned potentials"}, "values": {"log_moment_slope_with_log_volume": 0.3, "hydrostatic_bulk_modulus_GPa": 190}, "ground_state": {"method": "r²SCAN+U", "program": "dft", "energy_above_hull_meV_per_atom": 0, "magnetic_order": "ferrimagnetic"}, "notes_on_the_results": {"notes": ["With 2% less and more volume (steps of 0.02 in ln V), and the shape and atoms relaxed, in the same magnetic order, the pressure changes by +3.96 and −3.65 GPa, which is a bulk modulus of 190 GPa. Each 1% of volume changes a by 0.35%, b by 0.33% and c by 0.32%.", "The integral of the spin density's size, which is 0.65 μB per atom, changes by −0.63% when squeezed and by +0.56% when stretched, so d ln m/d ln V is 0.30. The net moment doesn't change.", "The remaining notes are on the crystal's structure and ground state.", "The crystal comes out as a metal with its U, which suits insulators: a U favours moments, and an order of charges or orbitals that would open a gap can be missed.", "The ground state leaves out spin–orbit coupling, which is strong on Ru, and can change or remove the moments, and with them the order and any gap."]}, "run_times": {"this_property": ["r²SCAN+U relaxation in a fixed cell, 6 runs (22 atoms, 7×7×7 k-mesh, spin-polarised): from 30 s (1 step) to 68 s (4 steps) on 16 vCPUs (AMD EPYC), summing to 4.9 min."]}}